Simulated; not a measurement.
{"property": "core-level binding energies and their shifts (XPS)", "molecule": "cyclohexene", "molecule_name": "cyclohexene", "structure_from": "One conformer of a single free molecule, which r²SCAN+rVV10 in our DFT code relaxed from the learned potential OrbMol's. Some such vapours are largely dimers, and some of these compounds may never have been made.", "definition": "A binding energy is the energy that takes one electron out of that atom's core shell, with the other electrons relaxed and the nuclei held, as in the main line of an X-ray photoelectron spectrum (XPS). It counts from the vacuum level. A shift is this line less the other, so that a positive one is a higher binding energy. Its initial-state part is the change in the depth of the shell's Kohn–Sham level without a hole, and its final-state part is the rest, which is negative where the hole is better screened. Satellites, multiplets and vibrations are left out.", "method": "Plane-wave PAW DFT in VASP 6.6.1, in r²SCAN, HSE06, RPBE and PBEsol, all on that one structure, with a cutoff of 450 eV, real-space projectors, Gaussian smearing of 0.05 eV and a cube 15 Å wide, with the Coulomb kernel cut off. The PAW files are C and H. Each energy is the difference of two self-consistent total energies, with and without the hole (ΔSCF). The hole is spherical and has no spin, and the rest of the core is frozen. The runs have no spin. The electron leaves the molecule. With a hole the bands' fillings are held, with few or no empty bands, so VASP's warnings of too few bands and of their order are expected. The energy is minimised until a step gains under 3 meV, or for at most 40 steps (twice, if those still gain over 30), in PBEsol from the ground state's orbitals, and then in each other functional from the last one's. That aims at the state which grows out of the ground state, though where the hole pulls an empty level down, electrons can drift into it. Charges are Bader's, from critic2, and count the hole's own. They're only a rough guide to a shift, since a hole makes its atom's basin swell, and the border between two atoms of one element moves easily.", "scale": "The calculation gives only differences, so each functional is made to match one measured line of each element, which no shift depends on: C 1s at 290.84 eV in CH4 gas (as given by Wang and Chong, 2025).", "known_errors": "Our lab check was on free molecules. r²SCAN missed 90 measured shifts between two gases or two atoms of one by 0.14 eV on average, or 7% of their mean size (HSE06 by 0.16 eV, RPBE by 0.21 eV and PBEsol by 0.17 eV), and by 0.8 at most, and had the right sign in 86 of the 86 of 0.2 eV or more. That met our own marks. On the molecules by which we chose the PAW files, r²SCAN's shifts differed on average from those of all-electron PySCF, whose whole core relaxes, by 0.05 eV for C (1%; 10 molecules; 0.03 eV in the final-state part alone). A line also depends on its structure: bonds 0.02 Å shorter moved one molecule's Hf 4f by 0.22 eV.", "second_code": "PySCF repeated the shifts on the same structures, also with a spherical hole that has no spin, but always in the line's own shell, and with the whole core relaxed. Its r²SCAN has all electrons, scalar relativity (X2C), and Dyall's triple-zeta basis, with its core functions on the hole's atom. That missed 84 of our check's measured shifts by 0.14 eV on average, or 7%, where VASP's r²SCAN missed them by 0.13. Its CCSD(T) correlates the valence of a Hartree–Fock state, in which our own script holds the hole as a fixed potential. It has no relativity, and def2-TZVP, which is uncontracted on the hole's atom. That missed 59 of our check's measured shifts by 0.07 eV on average, or 3%, where VASP's r²SCAN missed them by 0.10.", "lines": [{"line": "C 1s", "atom": "C1", "which_is": "C bonded to H and 2 C", "atoms_like_it_with_itself": 2, "bond_lengths_ang": {"H": [1.09], "C": [1.33, 1.5]}, "binding_energy_eV": {"r²SCAN": 289.99, "HSE06": 290.04, "RPBE": 289.93, "PBEsol": 290.09}, "shifts": [{"from": "free CH4's C bonded to 4 H", "eV": {"r²SCAN": -0.85, "HSE06": -0.8, "RPBE": -0.92, "PBEsol": -0.75}, "initial-state_part_in_r²SCAN_eV": 0.33, "final-state_part_in_r²SCAN_eV": -1.18}], "that_shift_in_PySCF": {"eV": {"r²SCAN": -0.86, "CCSD(T)": -0.76}}, "in_r²SCAN": {"bader_charge_without_and_with_the_hole_e": [-1.21]}}, {"line": "C 1s", "atom": "C2", "which_is": "C bonded to 2 H and 2 C", "atoms_like_it_with_itself": 2, "bond_lengths_ang": {"H": [1.09, 1.1], "C": [1.5, 1.53]}, "binding_energy_eV": {"r²SCAN": 290.5, "HSE06": 290.53, "RPBE": 290.46, "PBEsol": 290.56}, "shifts": [{"from": "free CH4's C bonded to 4 H", "eV": {"r²SCAN": -0.34, "HSE06": -0.31, "RPBE": -0.38, "PBEsol": -0.28}, "initial-state_part_in_r²SCAN_eV": 0.49, "final-state_part_in_r²SCAN_eV": -0.83}], "that_shift_in_PySCF": {"eV": {"r²SCAN": -0.35, "CCSD(T)": -0.34}}, "in_r²SCAN": {"bader_charge_without_and_with_the_hole_e": [0.05, -1.08]}}, {"line": "C 1s", "atom": "C3", "which_is": "C bonded to 2 H and 2 C", "atoms_like_it_with_itself": 2, "bond_lengths_ang": {"H": [1.09, 1.1], "C": [1.53, 1.53]}, "binding_energy_eV": {"r²SCAN": 290.43, "HSE06": 290.45, "RPBE": 290.39, "PBEsol": 290.5}, "shifts": [{"from": "free CH4's C bonded to 4 H", "eV": {"r²SCAN": -0.41, "HSE06": -0.39, "RPBE": -0.45, "PBEsol": -0.34}, "initial-state_part_in_r²SCAN_eV": 0.39, "final-state_part_in_r²SCAN_eV": -0.8}], "that_shift_in_PySCF": {"eV": {"r²SCAN": -0.42, "CCSD(T)": -0.42}}, "in_r²SCAN": {"bader_charge_without_and_with_the_hole_e": [0.05, -1.07]}}], "agreement_of_the_functionals": {"shifts_whose_sign_they_agree_on": 3, "shifts_whose_sign_they_disagree_on": 0, "their_mean_span": "0.13 eV, or 23% of the shifts' mean size"}, "structure": {"about": "In Å. The atoms with lines are numbered.", "atoms": ["C1 0.00 0.00 0.00", "C2 0.37 -2.42 0.49", "C3 -1.13 -2.48 0.78", "C 0.83 -1.02 0.23", "C -1.49 -0.15 -0.08", "C -1.91 -1.61 -0.21", "H 1.90 -0.84 0.25", "H 0.41 1.00 -0.15", "H -1.95 0.30 0.80", "H -1.87 0.43 -0.93", "H -1.69 -1.96 -1.23", "H -2.98 -1.72 -0.06", "H -1.48 -3.51 0.75", "H -1.32 -2.11 1.80", "H 0.61 -3.05 -0.37", "H 0.93 -2.84 1.33"]}, "run_times": ["a molecule's ground state and core hole in PySCF, in r²SCAN, 3 runs (16 atoms): 156 to 171 s each on 16 vCPUs (AMD EPYC, Intel Xeon).", "a molecule's ground state and core hole in PySCF, in CCSD(T), 3 runs (16 atoms): 1,042 to 1,645 s each on 16 vCPUs (AMD EPYC, Intel Xeon)."]}